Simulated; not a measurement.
{"formula": "SrCuCr2O8", "space_group": "P-1", "property": "band gap", "method": {"name": "HSE06, without phonons or spin–orbit coupling", "program": "dft", "known_error": "In our tests on nine magnetic oxides of copper, HSE06's gap was always wider than the measured one, by 1.4 eV on average."}, "notes": ["Excitations within a partly filled d shell can absorb light far below this gap.", "Coordinates of k are in the reciprocal axes of the conventional cell.", "The remaining notes are on the crystal's structure and ground state.", "r²SCAN can choose the wrong magnetic order, or give one to a crystal that really has none."], "structure": {"cell": {"a": 4.864, "b": 4.884, "c": 7.579, "alpha": 71.27, "beta": 87.77, "gamma": 62.12}, "sites": [["Sr", "1a", 0, 0, 0], ["Cu", "1f", 0.5, 0, 0.5], ["Cr", "2i", 0.2613, 0.4904, 0.7384], ["O", "2i", 0.0738, 0.4805, 0.3124], ["O", "2i", 0.2428, 0.8586, 0.6689], ["O", "2i", 0.3343, 0.3432, 0.9685], ["O", "2i", 0.4549, 0.7819, 0.3385]], "relaxed_in": "r²SCAN", "starting_structure": "a calculated one from the Alexandria database"}, "values": {"band_gap_eV": 3.16, "gap_type": "direct", "valence_top_at": "zone-boundary point k = (0.5, 0, 0)", "conduction_bottom_at": "zone-boundary point k = (0.5, 0, 0)", "least_direct_gap_eV": 3.16, "sizes_of_the_largest_moments_within_atomic_spheres_μB": {"Cu": 0.76}}, "ground_state": {"method": "r²SCAN", "program": "dft", "energy_above_hull_meV_per_atom": 61, "band_gap_eV": 0.95, "magnetic_order": "ferromagnetic", "kind_of_order_is_decided_in_this_method": false}, "notes_on_the_results": {"notes": ["Both edges belong to the minority spin.", "The conduction bands are as low at a point near k = (0.4, −0.1, 0), to within 0.01 eV.", "The remaining notes are on the crystal's structure and ground state.", "The crystal's relaxation began in space group R-3 with 12 atoms in the primitive cell, and didn't keep that symmetry."]}, "run_times": {"this_property": ["HSE06 single point with band energies (12 atoms, 60 k-points, bands at 7 k-points, spin-polarised): 33 s on 16 vCPUs (AMD EPYC)."]}}